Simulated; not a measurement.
{"material": "amorphous Ca₀.₆Si₀.₄O₁.₄ on Si", "family": "amorphous insulators on silicon, germanium and other cubic channels", "design": {"channel": "Si", "host": "Ca", "guest": "Si", "share": 0.4, "nitrogen": 0}, "what": "one cell of amorphous Ca₀.₆Si₀.₄O₁.₄", "formula": "Ca28O66Si19", "method": "Quenched from the melt with the learned potential PET-MAD, which also gave the vibrations, and relaxed with its cell in r²SCAN (our DFT code). The gap with vibrations is from one snapshot, so its difference from the gap at rest is noisy. A gap is at Γ. It passes over one filled level for every 20 anions, and up to as many empty ones that are spread over fewer than ten atoms. The optical permittivity is from r²SCAN in VASP.", "check_against_measurements": {"summary": "This method failed its check, against internal photoemission from one group on 12 channels and photoemission from seven groups on silicon. Between channels, a change in the insulator's conduction edge over the channel's valence edge was 0.68 eV off (root mean square), where 0.5 was allowed and predicting no change gives 0.70. A change of insulator was 0.69 eV off for electrons, against 0.64, and 0.87 for holes, against 0.92. Without silica, both were about twice as far off as predicting no change. Against internal photoemission, the conduction edges of insulators other than silica lay 0.5 eV too low on silicon, on average, and 0.5 eV too high on germanium. Barriers for holes were 0.7 eV too high on average, and Al₂O₃'s and HfO₂'s on silicon 0.9 to 2.3 eV too high. Nine of the alloy channels weren't compared, SiGe among them. The channel's gap, which the barrier for electrons subtracts, is unchecked, as are the density, the permittivity and the bonds.", "properties": {}}, "caveats": ["By our own rule, a cell is partly crystallised if its cations' strongest Bragg peak is over half a perfect crystal's. Glassy ones have 0.15 to 0.4 of it, and some lie between.", "The hybrid's gaps of these glasses can miss those of real films by about 2 eV either way. Silica's is 9.9 eV against a measured 8.9 (Afanas'ev and Stesmans, 2000)."], "quench_ps": 13.8, "partly_crystallised": false, "density_g_cm3": 2.787, "optical_permittivity_zz": 2.706, "gap_ev": {"r2scan": 4.361, "hse06": 5.37, "dielectric_dependent_pbe0": 7.2, "dielectric_dependent_pbe0_with_vibrations": 7.03}, "cations": {"Ca": {"anions_around": 5.857, "median_bond_angstrom": 2.386}, "Si": {"anions_around": 4.0, "median_bond_angstrom": 1.631}}, "largest_force_left_ev_angstrom": 0.09, "structure_from_learned_potential": {"lattice_angstrom": [[11.831, 0.0, 0.0], [0.0, 11.831, 0.0], [0.0, 0.0, 11.831]], "sites_fractional": [["Si", 0.9868, 0.7597, 0.6162], ["Ca", 0.8608, 0.1229, 0.0571], ["Ca", 0.0127, 0.6263, 0.0453], ["O", 0.4731, 0.4809, 0.753], ["O", 0.7508, 0.2133, 0.5489], ["O", 0.8843, 0.0273, 0.6921], ["Si", 0.8789, 0.8749, 0.0924], ["Si", 0.2772, 0.9766, 0.8632], ["O", 0.7103, 0.1837, 0.325], ["Ca", 0.9073, 0.8152, 0.8589], ["O", 0.8534, 0.4308, 0.4668], ["O", 0.2121, 0.6471, 0.3016], ["Si", 0.1312, 0.2707, 0.3314], ["Si", 0.7629, 0.3293, 0.8287], ["Ca", 0.9558, 0.527, 0.7425], ["O", 0.651, 0.2856, 0.7587], ["O", 0.1248, 0.8472, 0.2746], ["O", 0.2838, 0.7579, 0.5275], ["O", 0.5114, 0.4041, 0.5413], ["O", 0.4409, 0.1382, 0.4477], ["O", 0.9042, 0.6447, 0.2326], ["O", 0.2972, 0.9909, 0.1153], ["Si", 0.6173, 0.146, 0.229], ["O", 0.3048, 0.4767, 0.6083], ["O", 0.021, 0.2902, 0.4159], ["O", 0.2063, 0.542, 0.0311], ["O", 0.8813, 0.3163, 0.1401], ["O", 0.2461, 0.9791, 0.469], ["Si", 0.4439, 0.3069, 0.1342], ["Ca", 0.2036, 0.5685, 0.4909], ["O", 0.548, 0.2714, 0.2249], ["O", 0.409, 0.4351, 0.1679], ["O", 0.277, 0.7749, 0.1224], ["Si", 0.5217, 0.61, 0.7775], ["Ca", 0.943, 0.2124, 0.6089], ["O", 0.6788, 0.1353, 0.1087], ["O", 0.3435, 0.8334, 0.3252], ["Ca", 0.1058, 0.955, 0.1036], ["Ca", 0.6953, 0.3369, 0.0635], ["Si", 0.1571, 0.448, 0.9436], ["Ca", 0.0182, 0.7001, 0.3676], ["Ca", 0.6319, 0.9543, 0.0159], ["Si", 0.7501, 0.1291, 0.4441], ["O", 0.7185, 0.781, 0.8413], ["O", 0.4606, 0.9132, 0.4784], ["O", 0.3353, 0.0991, 0.8635], ["O", 0.972, 0.837, 0.5031], ["Ca", 0.3352, 0.0703, 0.2883], ["O", 0.6965, 0.7282, 0.3086], ["O", 0.5366, 0.6085, 0.9128], ["Ca", 0.7226, 0.0986, 0.7577], ["Ca", 0.8058, 0.9207, 0.5524], ["O", 0.3441, 0.2203, 0.1614], ["O", 0.7344, 0.4333, 0.9118], ["O", 0.869, 0.0639, 0.4377], ["Ca", 0.0401, 0.9927, 0.3813], ["Ca", 0.2497, 0.7415, 0.712], ["O", 0.0436, 0.5077, 0.3833], ["Ca", 0.492, 0.2002, 0.8312], ["Ca", 0.4337, 0.3193, 0.3938], ["O", 0.0447, 0.412, 0.5959], ["Ca", 0.7248, 0.6157, 0.9553], ["O", 0.852, 0.7291, 0.6634], ["O", 0.0505, 0.6456, 0.583], ["O", 0.2479, 0.3479, 0.9262], ["O", 0.4891, 0.8561, 0.1088], ["O", 0.047, 0.1816, 0.0584], ["Si", 0.3254, 0.8693, 0.4633], ["O", 0.4977, 0.3113, 0.008], ["Si", 0.7153, 0.742, 0.7114], ["O", 0.5403, 0.0394, 0.2565], ["Ca", 0.5056, 0.8965, 0.751], ["Ca", 0.3024, 0.1087, 0.6234], ["O", 0.9207, 0.9613, 0.1891], ["Si", 0.9898, 0.4183, 0.4729], ["Si", 0.4197, 0.4111, 0.6434], ["O", 0.4375, 0.7082, 0.7374], ["O", 0.6571, 0.8368, 0.6358], ["Ca", 0.2386, 0.1732, 0.0093], ["O", 0.9096, 0.6315, 0.8985], ["Ca", 0.2327, 0.4782, 0.2152], ["Ca", 0.7002, 0.3876, 0.5947], ["O", 0.0504, 0.8158, 0.7228], ["Ca", 0.1882, 0.3463, 0.7093], ["O", 0.1465, 0.1382, 0.3083], ["Ca", 0.55, 0.8487, 0.295], ["O", 0.6491, 0.6176, 0.7101], ["O", 0.1244, 0.4982, 0.8223], ["O", 0.7989, 0.2208, 0.9063], ["O", 0.0388, 0.4066, 0.01], ["Ca", 0.8619, 0.4563, 0.2749], ["O", 0.8276, 0.9495, 0.9884], ["O", 0.7288, 0.5552, 0.1521], ["Si", 0.3614, 0.877, 0.0717], ["O", 0.1511, 0.9913, 0.9164], ["O", 0.7766, 0.7789, 0.1103], ["O", 0.2756, 0.9322, 0.733], ["O", 0.5851, 0.0289, 0.8614], ["Si", 0.238, 0.7726, 0.2552], ["O", 0.5011, 0.0577, 0.6439], ["O", 0.0934, 0.3387, 0.2107], ["Ca", 0.0646, 0.0097, 0.7398], ["O", 0.1246, 0.1685, 0.6636], ["O", 0.2422, 0.343, 0.3689], ["Ca", 0.407, 0.4855, 0.9709], ["O", 0.8531, 0.363, 0.7294], ["O", 0.3779, 0.2871, 0.6873], ["O", 0.6506, 0.0299, 0.4732], ["Si", 0.0122, 0.3056, 0.1017], ["O", 0.35, 0.8776, 0.9319], ["Si", 0.5154, 0.0413, 0.5107], ["Si", 0.7691, 0.6755, 0.2087], ["O", 0.9911, 0.8125, 0.0421]]}, "structure_after_r2scan": {"lattice_angstrom": [[11.457, 0.183, 0.427], [0.183, 11.538, -0.051], [0.427, -0.051, 12.241]], "sites_fractional": [["Si", 0.9952, 0.7797, 0.6338], ["Ca", 0.8708, 0.1209, 0.0341], ["Ca", 0.9764, 0.5791, 0.0645], ["O", 0.5101, 0.4835, 0.7237], ["O", 0.7544, 0.2674, 0.4595], ["O", 0.859, 0.0648, 0.6424], ["Si", 0.8505, 0.8296, 0.1442], ["Si", 0.2438, 0.9668, 0.8619], ["O", 0.7424, 0.1544, 0.275], ["Ca", 0.9446, 0.8179, 0.8987], ["O", 0.8433, 0.4826, 0.4863], ["O", 0.2289, 0.6616, 0.307], ["Si", 0.133, 0.2907, 0.3487], ["Si", 0.7866, 0.306, 0.8066], ["Ca", 0.9536, 0.5284, 0.7526], ["O", 0.6595, 0.2727, 0.7614], ["O", 0.1301, 0.8708, 0.287], ["O", 0.3267, 0.7504, 0.5151], ["O", 0.5074, 0.4093, 0.5266], ["O", 0.4468, 0.147, 0.4338], ["O", 0.8562, 0.5834, 0.2375], ["O", 0.29, 0.9997, 0.1119], ["Si", 0.6297, 0.1408, 0.2017], ["O", 0.3068, 0.5096, 0.6269], ["O", 0.0046, 0.3331, 0.4113], ["O", 0.1775, 0.521, 0.0402], ["O", 0.8878, 0.312, 0.1416], ["O", 0.2692, 0.9759, 0.4822], ["Si", 0.4525, 0.3143, 0.1415], ["Ca", 0.2056, 0.5884, 0.4886], ["O", 0.5637, 0.2743, 0.2189], ["O", 0.4049, 0.441, 0.1856], ["O", 0.2781, 0.7816, 0.1259], ["Si", 0.5344, 0.61, 0.7791], ["Ca", 0.9357, 0.2233, 0.5651], ["O", 0.6807, 0.1374, 0.0757], ["O", 0.3576, 0.8487, 0.3148], ["Ca", 0.095, 0.9388, 0.1138], ["Ca", 0.7034, 0.3436, 0.0462], ["Si", 0.1691, 0.4171, 0.9485], ["Ca", 0.9714, 0.7267, 0.3308], ["Ca", 0.6404, 0.9541, 0.9874], ["Si", 0.7666, 0.1407, 0.4038], ["O", 0.7448, 0.8098, 0.8582], ["O", 0.4925, 0.9146, 0.4513], ["O", 0.2892, 0.0994, 0.86], ["O", 0.9847, 0.8282, 0.5088], ["Ca", 0.3441, 0.07, 0.286], ["O", 0.6282, 0.6589, 0.2872], ["O", 0.5322, 0.5956, 0.9092], ["Ca", 0.6794, 0.0818, 0.716], ["Ca", 0.8093, 0.9272, 0.5269], ["O", 0.354, 0.222, 0.1683], ["O", 0.7738, 0.4165, 0.8908], ["O", 0.8915, 0.0784, 0.4185], ["Ca", 0.0805, 0.997, 0.4345], ["Ca", 0.2714, 0.7207, 0.6923], ["O", 0.0442, 0.5557, 0.3902], ["Ca", 0.4671, 0.2308, 0.8434], ["Ca", 0.4351, 0.3337, 0.3841], ["O", 0.0521, 0.4531, 0.5834], ["Ca", 0.7243, 0.6133, 0.9423], ["O", 0.8649, 0.7216, 0.6708], ["O", 0.0919, 0.6769, 0.6396], ["O", 0.2966, 0.353, 0.9322], ["O", 0.4932, 0.8613, 0.0815], ["O", 0.0464, 0.1353, 0.1158], ["Si", 0.3561, 0.8666, 0.4533], ["O", 0.5072, 0.3257, 0.017], ["Si", 0.7377, 0.7658, 0.7326], ["O", 0.5488, 0.0369, 0.2361], ["Ca", 0.4825, 0.9057, 0.7539], ["Ca", 0.2933, 0.0992, 0.6348], ["O", 0.8242, 0.8587, 0.2716], ["Si", 0.9829, 0.4672, 0.4753], ["Si", 0.4214, 0.4255, 0.6369], ["O", 0.451, 0.7128, 0.7433], ["O", 0.6754, 0.8646, 0.6636], ["Ca", 0.2455, 0.1737, 0.0292], ["O", 0.9207, 0.633, 0.9102], ["Ca", 0.2171, 0.4949, 0.2263], ["Ca", 0.6931, 0.405, 0.5971], ["O", 0.0076, 0.8759, 0.7272], ["Ca", 0.1775, 0.3557, 0.6845], ["O", 0.1609, 0.1559, 0.3544], ["Ca", 0.5698, 0.8393, 0.2604], ["O", 0.6733, 0.6376, 0.7385], ["O", 0.1112, 0.4521, 0.8383], ["O", 0.8462, 0.1919, 0.8659], ["O", 0.0826, 0.3208, 0.0116], ["Ca", 0.8208, 0.3984, 0.3169], ["O", 0.8476, 0.9316, 0.052], ["O", 0.6981, 0.5202, 0.1104], ["Si", 0.3588, 0.8833, 0.0617], ["O", 0.1103, 0.9611, 0.9191], ["O", 0.7501, 0.7363, 0.11], ["O", 0.2721, 0.9191, 0.7373], ["O", 0.5578, 0.0417, 0.8575], ["Si", 0.2456, 0.7873, 0.2598], ["O", 0.4984, 0.053, 0.6237], ["O", 0.103, 0.3298, 0.2205], ["Ca", 0.9974, 0.0687, 0.7573], ["O", 0.1101, 0.174, 0.6421], ["O", 0.2354, 0.3756, 0.3803], ["Ca", 0.4005, 0.5052, 0.0059], ["O", 0.862, 0.3513, 0.6981], ["O", 0.3751, 0.3009, 0.6835], ["O", 0.6656, 0.0547, 0.4623], ["Si", 0.0238, 0.2739, 0.1282], ["O", 0.3316, 0.8789, 0.9314], ["Si", 0.5223, 0.0491, 0.4925], ["Si", 0.7268, 0.6204, 0.1966], ["O", 0.9823, 0.7695, 0.1202]]}, "run_times": ["r²SCAN and HSE06 on the channel's crystal in our DFT code (8 atoms): 26 s on 16 vCPUs (Intel Xeon).", "melt, quench and vibrations of the glass with PET-MAD, 6 runs (113 atoms): 1,828 to 2,548 s each on 4 vCPUs (AMD EPYC).", "r²SCAN relaxation of the glass in our DFT code, 6 runs (113 atoms): 233 to 663 s each on 16 vCPUs (AMD EPYC, Intel Xeon).", "levels of the glass in our DFT code, once with HSE06 and twice with dielectric-dependent PBE0, 6 runs (113 atoms): 206 to 513 s each on 16 vCPUs (AMD EPYC, Intel Xeon).", "melt and quench of the insulator on the channel with PET-MAD, 10 runs (229 atoms): 479 to 1,027 s each on 16 vCPUs (Intel Xeon).", "r²SCAN relaxation of the stack in our DFT code, 10 runs (229 atoms): 150 to 307 s each on 16 vCPUs (AMD EPYC, Intel Xeon)."]}